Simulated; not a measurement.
{"formula": "Sc4TiAl5", "space_group": "P4/mmm", "property": "plasma frequency and Fermi velocity", "method": {"name": "r²SCAN", "program": "The DFT code and BoltzTraP2 26.3.1", "known_error": "In our tests on 28 metals, its plasma frequencies missed the measured ones by 13% in the median and were mostly too high, most of all in the magnets Fe and FeSn, at 1.7 and 2.6 times the measured."}, "notes": ["BoltzTraP2 interpolated the bands from 2758 irreducible k-points. The sums over the Fermi surface are at 300 K, without spin–orbit coupling. The plasma frequency is Drude's, unscreened. All electrons are taken to have one mean free path λ, which isn't calculated. Correlations that make electrons heavier are left out.", "These are the figures of the magnetic order that is given, and can change much with that order.", "The remaining notes are on the crystal's structure and ground state.", "r²SCAN can give a metal moments that are too large, or that the real one lacks, and can choose the wrong order."], "caution": "The crystal's structure or ground state is in some doubt; see the notes after the results.", "values": {"plasma_frequency_eV": 2.79, "rms_fermi_velocity_1e5_m_per_s": 3.98, "resistivity_times_mean_free_path_1e-16_ohm_m2": 26.7, "lowest_plasma_frequency_eV": 2.35, "highest_plasma_frequency_eV": 2.99, "resistivity_times_mean_free_path_along_best_axis_1e-16_ohm_m2": 23.6, "resistivity_times_mean_free_path_along_worst_axis_1e-16_ohm_m2": 36.1}, "structure": {"cell": {"a": 3.368, "c": 16.353}, "sites": [["Sc", "2g", 0, 0, 0.1914], ["Sc", "2g", 0, 0, 0.3969], ["Ti", "1a", 0, 0, 0], ["Al", "1d", 0.5, 0.5, 0.5], ["Al", "2h", 0.5, 0.5, 0.0859], ["Al", "2h", 0.5, 0.5, 0.294]], "relaxed_in": "r²SCAN", "starting_structure": "a calculated one from the Alexandria database"}, "ground_state": {"method": "r²SCAN", "program": "dft", "energy_above_hull_meV_per_atom": 30, "magnetic_order": "antiferromagnetic", "kind_of_order_is_decided_in_this_method": false}, "notes_on_the_results": {"notes": ["The plasma frequency is 2.99 eV in the ab plane and 2.35 along c, with a root mean square of 2.79. On their own k-mesh, these sums have 0.35 states per eV and atom at the Fermi level.", "The resistivity times λ is 23.6 × 10⁻¹⁶ Ω m² in the ab plane and 36.1 along c, with a harmonic mean of 26.7.", "The remaining notes are on the crystal's structure and ground state.", "The magnetic order is undecided, since the lowest states are too close to rank with confidence."]}, "run_times": {"this_property": ["r²SCAN single point with band energies, 16 runs (20 atoms, 484 k-points, spin-polarised): from 34 s (bands at 90 k-points) to 86 s (bands at 552 k-points) on 16 vCPUs (AMD EPYC), summing to 18 min.", "BoltzTraP2, band interpolation and Boltzmann transport, 6 runs (20 atoms): from 4 s (30 bands, 36 irreducible k-points) to 81 s (32 bands, 2,758 irreducible k-points) on 4 vCPUs (AMD EPYC), summing to 1.9 min.", "Together these used 4.8 vCPU-hours."]}}